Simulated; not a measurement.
{"formula": "Ga2AlN3", "space_group": "Imm2", "property": "point defect", "of": {"defect": "Gd on Ga's site"}, "method": {"name": "HSE06 supercell at one k-point, with the atoms held where r²SCAN left them after a search in PBEsol, and corrected for its size, with the 4f electrons of Gd held in the core, as many as Gd³⁺ has", "program": "VASP 6.6.1, with our DFT code for the band gap and the permittivities, and pydefect 0.10.1 for the correction", "known_error": "This sort of defect wasn't checked systematically, but donors' levels deeper than 0.1 eV were 0.3 eV from measured ones on average, and anion vacancies' 0.5 eV; any level at which the 4f shell of Gd gains or loses an electron is missing, and so is any charge that needs one; it binds localised holes less deeply than our study in r²SCAN, by up to 2 eV in the widest gaps."}, "notes": ["The 4f electrons of Gd are held in the core, so any band edge, level or trapping that they would bring is left out.", "An electron that might trap itself beside it wasn't sought. Only the nearest neighbours are listed, so longer bonds may be left out.", "The remaining notes are on the crystal's structure and ground state.", "The gap in r²SCAN is typically 20 to 30% too narrow, by our tests."], "caution": "Some of these results are doubtful; see the notes after them.", "structure": {"cell": {"a": 3.151, "b": 9.453, "c": 4.451}, "sites": [["Ga", "4d", 0, 0.3341, 0], ["Al", "2a", 0, 0, 0.0011], ["N", "2b", 0, 0.5, 0.7377], ["N", "4d", 0, 0.1627, 0.7565]], "relaxed_in": "r²SCAN", "starting_structure": "a calculated one from the Alexandria database"}, "values": {"host_band_gap_eV": 3.77, "stable_charges": [1, 0], "transition_levels": [{"charges": "+1/0", "above_valence_band_eV": 0.05, "below_conduction_band_eV": 3.71}]}, "ground_state": {"method": "r²SCAN", "program": "our DFT code", "energy_above_hull_meV_per_atom": 13, "magnetic_order": "none"}, "notes_on_the_results": {"notes": ["Charges from +2 to −2 were calculated, in a supercell of 72 atoms whose images lie 9.5 Å apart. There, at one mean-value k-point, away from Γ, VASP relaxed 17 defect structures with PBEsol, and then, with r²SCAN, the best at each charge that the defect held. A relaxation stops, often at its first step in the second functional, once it is predicted to gain under 4 meV more in the first or 8 meV in the second, and that gain is counted. One that runs out of steps may have up to 50 meV left. The size correction (after Kumagai and Oba) uses a static permittivity of 9.2.", "VASP then ran HSE06 on two of the defect's structures and on the perfect cell, with the atoms held. Those are the states that were stable in r²SCAN or might become so, and the hybrid hasn't tested any other charge. The valence-band top is the perfect cell's highest level, moved by r²SCAN's step from its k-point to the true top, and the gap of 3.8 eV is HSE06's by our DFT code.", "As the Fermi level rises through the gap, the defect's charge goes from +1 to 0. (+1/0) lies 0.05 eV above the valence-band top and 3.71 eV below the conduction-band bottom. No negative state was found to be stable in the gap.", "Counting from the valence-band top, the study from r²SCAN's energies, in the same gap, has (+1/0) at 0.26 eV. That study's energy at a charge of +1 isn't plain r²SCAN's, whose self-interaction tends to spread a carrier. The trapped hole's energy is taken from its orbital, as calculated in the same structure without that carrier.", "At a charge of 0, it has 4 N at 2.21 Å, where Ga had 4 N at 1.95 Å. At a charge of +1, with one unpaired electron and 47% of the atoms' spin on one N, it has 4 N at 2.19 to 2.22 Å, where Ga had 4 N at 1.95 Å.", "The level (+1/0) lies so near the valence-band top that the charge +1 may not be stable. HSE06 often makes so wide a gap too narrow, by a few tenths of an eV or, in the widest, by over 2 eV, so levels may lie further from one edge or both than is given, and one just inside the true gap may be missed."]}, "run_times": {"this_property": ["Our DFT code, r²SCAN single point (6 atoms, 135 k-points): 6 s on 4 vCPUs (Intel Xeon Platinum 8488C).", "Our DFT code, HSE06 single point (6 atoms, 135 k-points): 12 s on 16 vCPUs (AMD EPYC).", "Our DFT code, r²SCAN single point with band energies (6 atoms, 243 k-points, bands at 4 k-points): 9 s on 4 vCPUs (Intel Xeon Platinum 8175M).", "Our DFT code, r²SCAN DFPT Γ-point phonons, permittivity and Born charges with their ground state (6 atoms, 240 k-points, further k-points of its own for the field's response): 40 s on 4 vCPUs (Intel Xeon 6975P-C).", "pydefect, finite-size charge corrections, 20 runs: 2 to 4 s each on 4 vCPUs, summing to 48 s.", "Its runs, timed or not, include those on the perfect crystal, and the semilocal search for the defect's structures."]}}